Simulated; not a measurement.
{"formula": "Mg5Pt4Sn", "space_group": "P4/mmm", "property": "Mössbauer parameters", "of": {"nucleus": "119Sn"}, "method": {"name": "r²SCAN", "program": "dft", "known_error": "In our tests its isomer shifts missed 27 measured ones by 0.12 mm/s on average, and its splittings were typically a quarter off, and too large for tin(II)."}, "notes": ["The parameters are for atoms at rest. Velocities are for the γ ray of 23.87 keV. The splitting has the sign of eQVzz, for the excited level's tabulated quadrupole moment Q of −132 mb (Stone, IAEA, INDC(NDS)-0833, 2021).", "The isomer shift is against CaSnO₃ or SnO₂, from the density at the nucleus by a straight line that is fitted to the measured shifts of 27 sites. How well it ranks similar crystals hasn't been tested.", "Spin–orbit coupling is left out, which can move the gradients at and beside Pt and Sn. In our tests it moved some heavy elements' by next to nothing, and Bi's in Bi₂Se₃ by over half."], "caution": "The crystal's structure or ground state is in some doubt; see the notes after the results.", "structure": {"cell": {"a": 3.017, "c": 18.641}, "sites": [["Mg", "1a", 0, 0, 0], ["Mg", "2g", 0, 0, 0.1834], ["Mg", "2g", 0, 0, 0.3658], ["Pt", "2h", 0.5, 0.5, 0.0922], ["Pt", "2h", 0.5, 0.5, 0.2772], ["Sn", "1d", 0.5, 0.5, 0.5]], "relaxed_in": "r²SCAN", "starting_structure": "a calculated one from the Alexandria database"}, "values": {"sites": {"Sn": {"isomer_shift_mm_per_s": 2.31, "quadrupole_splitting_mm_per_s": 0.59, "Vzz_1e21_V_per_m2": -7.13, "asymmetry": 0, "Vzz_axis": "along c"}}}, "ground_state": {"method": "r²SCAN", "program": "dft", "energy_above_hull_meV_per_atom": 58, "magnetic_order": "none"}, "notes_on_the_results": {"notes": ["By Löwdin's projections, Sn's valence shell holds 1.62 s and 3.23 p electrons, of which the p orbital along the axis of Vzz holds 1.35 electrons, and the two across it 0.94 each on average. These counts move charge from anions to cations, so they compare only between sites with like neighbours, and to about 0.03 electron. In our tests such counts followed large changes of a gradient, but not always those of about 10%. In a few test crystals an s electron was worth about +3.6 mm/s of shift, and a p electron −0.4.", "The remaining notes are on the crystal's structure and ground state.", "The crystal's relaxation moved far from the starting structure."]}, "run_times": {"this_property": ["r²SCAN single point with electric field gradients, 2 runs (10 atoms): 9 s (1,156 k-points) and 12 s (2,166 k-points) on 16 vCPUs (AMD EPYC).", "r²SCAN single point (10 atoms, 512 k-points): 24 s on 4 vCPUs (AMD EPYC).", "Together these used 7.2 vCPU-minutes."]}}